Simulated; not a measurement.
{"formula": "V6Si5", "space_group": "Ibam", "property": "a calculation that gave no result", "of": {"calculation": "a search for hops in a learned potential", "settings": {"ion": "V", "by": "vacancy"}}, "method": {"name": "a search for hops in a learned potential, for the crystal as relaxed in r²SCAN", "program": "UPET 0.3.1, and the DFT code"}, "notes": ["The remaining notes are on the crystal's structure and ground state.", "r²SCAN can give a metal moments that are too large, or that the real one lacks, and can choose the wrong order."], "structure": {"cell": {"a": 7.46, "b": 15.864, "c": 4.806}, "sites": [["V", "8g", 0, 0.3107, 0.25], ["V", "8j", 0.116, 0.1429, 0], ["V", "8j", 0.2466, 0.4349, 0], ["Si", "4a", 0, 0, 0.25], ["Si", "8j", 0.0898, 0.5635, 0], ["Si", "8j", 0.2013, 0.7862, 0]], "relaxed_in": "r²SCAN", "starting_structure": "a measured one from the Crystallography Open Database"}, "ground_state": {"method": "r²SCAN", "program": "dft", "energy_above_hull_meV_per_atom": 6, "magnetic_order": "ferrimagnetic"}, "notes_on_the_results": {"notes": ["No barrier is given for V by vacancies in all three directions, since the lowest path that was found between V's own sites needs a hop of 3.17 Å, while Si's lie 2.35 Å from them, so that a cycle of jumps through those, which isn't tried, may be lower. So DFT had no sound path to calculate. The search ran in the learned potential PET-OMat, in a supercell of 88 atoms that repeats every 8.9 Å, with the crystal's lattice held. The vacancy and its saddles were then relaxed again in a cell of 264 atoms (14.9 Å), whose energies are given. The vacancy is lowest at V1. It is 0.28 eV higher at V3 and 0.94 eV higher at V2. Energies are counted from the vacancy's lowest form. The vacancy's lowest hops are one from V1 to V1, of 2.40 Å along c, with its saddle at 2.19 eV; one from V1 to V2, of 3.04 Å, at 3.41 eV; one from V3 to V2, of 2.89 Å, at 3.44 eV; one from V2 to V2, of 2.96 Å along ⟨102⟩, at 3.48 eV; one from V1 to V3, of 2.95 Å along ⟨212⟩, at 3.54 eV. Of 17 candidate hops, 10 were followed to a saddle. As the potential relaxes them, without DFT, the hops that it followed to a saddle cross the crystal in all three directions at 4.31 eV, which fails a check and may be far off. That figure doesn't count as a value. Every barrier, place, length and energy here, but the perfect crystal's, comes from structures that the learned potential relaxed and DFT didn't. For such a defect a potential can be much farther from DFT than for a simple ion in a salt. In the supercell the potential has 2.31 eV for the saddle that limits its own easiest path, and on the same structures, with no atom moved, a second potential, MACE-MPA-0, has 1.87 eV."]}, "run_times": {"this_calculation": ["The learned potential PET-OMat, relaxations and nudged elastic bands for a vacancy's hops, then single points of the smaller cell in MACE-MPA-0 (87 atoms, at least 10 paths, minima and saddles relaxed again with 263 atoms): 14 min on 16 vCPUs (AMD EPYC)."]}}